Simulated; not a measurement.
{"fragment": "SiCl4", "formula": "SiCl4", "face": "Mo(110)", "about": "Part of a network of reactions for the thermal atomic layer deposition of Mo on itself. The slab was cut from the crystal at rev-vdW-DF2's lattice (a = 3.149 Å), and is 6.7 Å thick, with its lowest 50% of atoms held. In rev-vdW-DF2's tests of this slab with Cl, CO and an adatom, a finer k-mesh than the energies' moved an energy of adsorption by up to 0.03 eV (1.5%), a wider cell (where the site was the same) by 0.02 eV (0.8%), and more held layers by 0.02 eV (0.9%), where the percentages are of those energies' mean size. ", "method": "Plane-wave PAW DFT. rev-vdW-DF2 made the structures and vibrations, from starts that learned potentials proposed, and r²SCAN+rVV10, optB88-vdW and RPBE are single points on those structures. optB88-vdW is close kin to rev-vdW-DF2, so their agreement shows little, and RPBE has no dispersion, so it binds large fragments too weakly. A star marks what is adsorbed. Each fragment is alone in its cell on a clean face, where a film that grows is crowded and rough. Energies are electronic, with no zero-point energy unless they say so. The slab is Mo64, with its lowest 32 atoms held, in a cell of 1.12 nm² by 25 Å, with a dipole correction. Its k-mesh is 2×2 shifted for structures and 3×3 for energies, which are extrapolated from a Gaussian smearing of 0.2 eV. Each energy had a search for lower electronic states. rev-vdW-DF2's also tested for a magnet, and the other methods have spin only where it found one. Free molecules and solids were relaxed in rev-vdW-DF2 too, in cells and meshes of their own, and each method has one cutoff for them and the slab. Atoms count as bonded within 1.22 times the sum of their covalent radii plus 0.1 Å, and hollows of different stacking aren't told apart. Wavenumbers are with the slab held still, so by the reduced mass the stretch of a bond to one of its atoms is too low, by up to about half where that atom is much the lighter.", "search": "The learned potential PET-MAD relaxed 64 starts, which were made by bringing the free molecule down onto the face, so a form that lies behind a barrier isn't among them. It then tried 32 changes to the lowest. Another learned potential relaxed 96 more starts. DFT relaxed 4 of the proposed structures.", "known_errors": ["Against 9 binding energies of H, O and small molecules on Ru, Rh and Ir, derived from measurements, the mean absolute error was 0.33 eV (29% of the mean size) in rev-vdW-DF2, 0.49 (43%) in r²SCAN+rVV10, 0.33 (29%) in optB88-vdW and 0.29 (25%) in RPBE. In rev-vdW-DF2, all of them were too strong. RPBE's error is mostly that of NH₃ and two alkanes, which it binds too weakly or not at all. In rev-vdW-DF2, 7 differences between them of over 0.2 eV (0.61 on average) were 25% off, and 100% had the right sign. So rev-vdW-DF2 missed our pass mark (0.2 eV and 25%, with differences under 50% off and 85% right in sign). Trends between faces are barely tested. No measured case had a halogen, a precursor or a large ligand, or was on Mo or a compound.", "A random 75 early fragments were searched again, about three times as hard and from another seed. In rev-vdW-DF2 that found a state over 0.1 eV lower (3% of a mean formation energy) in 6 of them, by at most 0.8 eV. The larger ones among them had had about 50 to 65 starts on PET-MAD, where later ones have 112."], "adsorption_energy_eV": {"reaction": "SiCl4(g) → SiCl4*", "rev-vdW-DF2": -0.67, "r²SCAN+rVV10": -0.76, "optB88-vdW": -0.71, "RPBE": 0.55, "range": "1.31 eV, 195% of their mean size (0.09 eV without RPBE)", "signs": "differ, but only by RPBE's"}, "formation_energy_eV": {"reaction": "4 HCl(g) + SiH4(g) → SiCl4* + 4 H2(g)", "rev-vdW-DF2": -3.82, "r²SCAN+rVV10": -4.09, "optB88-vdW": -3.96, "RPBE": -2.2, "range": "1.89 eV, 54% of their mean size (0.27 eV without RPBE)", "signs": "agree"}, "desorption": {"about": "Whole, by detailed balance with an ideal gas, assuming that every collision sticks with no barrier, on 15 sites a nm². It may react sooner. The adsorbate's atoms vibrate harmonically on a rigid slab, with imaginary modes and those under 50 cm⁻¹ raised to that, which understates the entropy of what is loosely bound.", "°C": [200, 300, 400], "rev-vdW-DF2_zero_point_change_on_adsorbing_eV": 0.0, "free_energy_of_adsorption_at_10_Pa_eV": {"rev-vdW-DF2": [0.51, 0.75, 0.98], "r²SCAN+rVV10": [0.42, 0.65, 0.88], "optB88-vdW": [0.48, 0.71, 0.94]}, "log10_rate_constant_per_s": {"rev-vdW-DF2": [9.3, 10.3, 11.0], "r²SCAN+rVV10": [8.2, 9.5, 10.3], "optB88-vdW": [8.9, 10.0, 10.7], "range": [1.1, 0.8, 0.7]}, "unbound_at_this_structure_or_too_weakly_bound_for_a_rate_in": ["RPBE"]}, "in_rev-vdW-DF2": {"bonded": "Cl to 1 Mo (×3)", "bonds_to_the_slab_Å": {"Cl1–Mo(s)": [2.71], "Cl3–Mo(s)": [2.71], "Cl5–Mo(s)": [2.74]}, "own_bonds_Å": {"Cl1–Si2": 2.07, "Si2–Cl3": 2.07, "Si2–Cl4": 2.04, "Si2–Cl5": 2.07}, "bader_charge_e": -0.22, "bader_charges_e": {"Cl1": -0.75, "Si2": 2.74, "Cl3": -0.75, "Cl4": -0.71, "Cl5": -0.75}, "work_function_eV": {"clean": 4.84, "with_it": 4.07}, "d_band_centre_of_the_bonded_atoms_when_clean_eV": -0.21, "largest_move_of_a_slab_atom_Å": 0.06, "wavenumbers_cm-1": "37 40 46 73 76 79 138 151 158 175 178 315 517 518 566", "structure_Å": "Cl1 0.00 0.00 2.75; Si2 -1.76 -0.83 3.47; Cl3 -1.96 -2.77 2.75; Cl4 -1.74 -0.85 5.51; Cl5 -3.34 0.29 2.75; Mo(s) -0.24 0.04 0.06; Mo(s) -2.08 -2.56 0.06; Mo(s) -3.00 0.04 0.04"}, "run_times": ["a search for a fragment's poses with the learned potential PET-MAD (69 atoms): 185 s on 16 vCPUs (AMD EPYC).", "relaxations with a learned potential, and not DFT (69 atoms): 14 s on one shared H100.", "rev-vdW-DF2 relaxation of a slab, 5 runs (64 to 69 atoms): 29 to 134 s each on 16 vCPUs (AMD EPYC).", "rev-vdW-DF2 single point on a slab, with a search for lower electronic states, 3 runs (64 to 69 atoms): 20 to 281 s each on 16 vCPUs (AMD EPYC).", "r²SCAN+rVV10 single point on a slab, with a search for lower electronic states, 2 runs (64 to 69 atoms): 160 to 166 s each on 16 vCPUs (AMD EPYC).", "optB88-vdW single point on a slab, with a search for lower electronic states, 2 runs (64 to 69 atoms): 41 to 51 s each on 16 vCPUs (AMD EPYC).", "RPBE single point on a slab, with a search for lower electronic states, 2 runs (64 to 69 atoms): 37 to 45 s each on 16 vCPUs (AMD EPYC).", "rev-vdW-DF2 force constants of an adsorbate by finite differences in the DFT code (69 atoms): 387 s on 16 vCPUs (AMD EPYC)."]}